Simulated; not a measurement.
{"formula": "Pt5ZnP", "space_group": "P4/mmm", "property": "shifts of the vibrations at Γ with pressure", "method": {"name": "harmonic modes at Γ, from force constants by perturbation theory in r²SCAN, in cells with 2% less and more volume, with the shape and atoms relaxed", "program": "The DFT code, with our own scripts for the modes and their slopes", "known_error": "In our only test on a metal, Sb, the slope was nearly twice the measured one, while in 14 insulators without moments, half of 62 measured slopes, all under 10 cm⁻¹ per GPa, were met within 0.4."}, "notes": ["A Grüneisen parameter is −d ln ν/d ln V, and a slope is that times the frequency over the bulk modulus, both at zero pressure and 0 K.", "In our tests, two codes' Grüneisen parameters differed by up to 0.15 for lines above 170 cm⁻¹, and mostly by up to 0.4 for those from 90 to 150, and none under 90 was compared. For a line near 90 cm⁻¹ that pressure softens fast, they were −5.9 and −4.4.", "In our tests on 20 non-magnetic metals in r²SCAN, 1.5 times the k-points along each axis changed the highest line's Grüneisen parameter by 3% or less in 18, and by 10 and 14% in the other two.", "The k-points can move a metal's low modes far: in our tests a denser mesh raised one by half in one metal, and made a large imaginary one real in another.", "The values leave out spin–orbit coupling."], "caution": "Some of these results are doubtful; see the notes after them.", "structure": {"cell": {"a": 3.888, "c": 6.944}, "sites": [["Pt", "1a", 0, 0, 0], ["Pt", "4i", 0, 0.5, 0.2908], ["Zn", "1c", 0.5, 0.5, 0], ["P", "1b", 0, 0, 0.5]], "relaxed_in": "r²SCAN", "starting_structure": "a calculated one from the Materials Project"}, "values": {"highest_mode_slope_cm-1_per_GPa": 3.7, "highest_mode_gruneisen_parameter": 2.57, "least_gruneisen_parameter_of_modes_from_50_cm-1": 2.36, "modes": [{"frequency_cm-1": 61, "symmetry": "Eg", "allowed_in": "Raman", "gruneisen_parameter": 3.1, "slope_cm-1_per_GPa": 0.8, "kinetic_energy_and_motion": "Pt 100%"}, {"frequency_cm-1": 87, "symmetry": "Eu", "allowed_in": "infrared", "gruneisen_parameter": 3.3, "slope_cm-1_per_GPa": 1.2, "kinetic_energy_and_motion": "Pt 84%, Zn 16%"}, {"frequency_cm-1": 88, "symmetry": "B2u", "allowed_in": "neither Raman nor infrared", "gruneisen_parameter": 2.8, "slope_cm-1_per_GPa": 1.1, "kinetic_energy_and_motion": "Pt 100%"}, {"frequency_cm-1": 122, "symmetry": "A2u", "allowed_in": "infrared", "gruneisen_parameter": 3.6, "slope_cm-1_per_GPa": 1.9, "kinetic_energy_and_motion": "Zn 74%, Pt 26%"}, {"frequency_cm-1": 123, "symmetry": "B1g", "allowed_in": "Raman", "gruneisen_parameter": 2.6, "slope_cm-1_per_GPa": 1.4, "kinetic_energy_and_motion": "Pt 100%"}, {"frequency_cm-1": 130, "symmetry": "Eu", "allowed_in": "infrared", "gruneisen_parameter": 3.0, "slope_cm-1_per_GPa": 1.7, "kinetic_energy_and_motion": "Zn 60%, Pt 37%"}, {"frequency_cm-1": 134, "symmetry": "A1g", "allowed_in": "Raman", "gruneisen_parameter": 2.7, "slope_cm-1_per_GPa": 1.5, "kinetic_energy_and_motion": "Pt 100%"}, {"frequency_cm-1": 166, "symmetry": "Eu", "allowed_in": "infrared", "gruneisen_parameter": 2.6, "slope_cm-1_per_GPa": 1.9, "kinetic_energy_and_motion": "Pt 69%, Zn 18%"}, {"frequency_cm-1": 172, "symmetry": "A2u", "allowed_in": "infrared", "gruneisen_parameter": 2.81, "slope_cm-1_per_GPa": 2.1, "kinetic_energy_and_motion": "Pt 81%, Zn 19%"}, {"frequency_cm-1": 177, "symmetry": "Eg", "allowed_in": "Raman", "gruneisen_parameter": 2.36, "slope_cm-1_per_GPa": 1.8, "kinetic_energy_and_motion": "Pt 100%"}, {"frequency_cm-1": 280, "symmetry": "Eu", "allowed_in": "infrared", "gruneisen_parameter": 3.05, "slope_cm-1_per_GPa": 3.7, "kinetic_energy_and_motion": "P 80%, Pt 20%; stretches Pt–P"}, {"frequency_cm-1": 339, "symmetry": "A2u", "allowed_in": "infrared", "gruneisen_parameter": 2.57, "slope_cm-1_per_GPa": 3.7, "kinetic_energy_and_motion": "P 97%; stretches Pt–P"}], "bulk_modulus_GPa": 233, "percent_change_of_axes_for_1_percent_of_volume": {"a": 0.32, "c": 0.37}}, "ground_state": {"method": "r²SCAN", "program": "dft", "energy_above_hull_meV_per_atom": 0, "magnetic_order": "none"}, "notes_on_the_results": {"notes": ["If it's really a metal, free electrons largely hide the infrared lines.", "A separate calculation of its harmonic spectrum, by frozen waves, found no imaginary mode at its own wavevectors."]}, "run_times": {"this_property": ["r²SCAN relaxation in a fixed cell, 5 runs (7 atoms, 810 k-points): from 7 s (1 step) to 10 s (3 steps) on 16 vCPUs (AMD EPYC), summing to 42 s.", "r²SCAN DFPT Γ-point phonons with their ground state, 3 runs (7 atoms, 810 k-points): 4.8 to 6.5 min each on 16 vCPUs (AMD EPYC), summing to 17 min.", "Together these used 4.8 vCPU-hours."]}}